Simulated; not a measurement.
{"property": "XPS core-level shifts at a defect", "host": "wurtzite ZnO", "formula": "ZnO", "space_group": "P6_3mc", "defect": "Os on a site of Zn", "symbol": "Os_Zn(+2)", "charge": 2, "series": ["Core-level shifts of the host's atoms around a guest on a site of Zn in wurtzite ZnO"], "method": "Every value is calculated by DFT, and not measured, in the plane-wave PAW program VASP 6.6.1. The cell has 140 sites, on a lattice from r²SCAN in our DFT code, with one mean-value k-point, a cutoff of 410 eV, a finer grid for the density than usual and the PAW files O, Os_pv and Zn. The start is the lowest state of this charge in an earlier search of many sites, shapes and spins, in r²SCAN and HSE06. Its relaxation is in the meta-GGA r²SCAN, as a closed shell. That state's bonds, charges and core levels are used to choose at most three atoms, within 5.5 Å of the defect. On that structure, r²SCAN, the screened hybrid HSE06 and the GGA PBEsol give each one's binding energy as the difference of two total energies (ΔSCF), without and with a whole core hole. Its electron leaves the cell, the valence electrons relax, and the atoms and the other core electrons are held. The hole has no spin, and there is no spin–orbit coupling. Such an energy holds a constant of the PAW file, so only its shift is given, from a reference in the same supercell. Our own code aligns each cell with the perfect one by its far atoms' core levels, and takes out the potential of a charged defect's images, as Kumagai and Oba's point charges (Phys. Rev. B 89, 195205) in the crystal's calculated static permittivity. Bader charges are from critic2, with the smooth valence density summed in the whole density's basins, so they can differ from all-electron ones. The warm-ups start from neutral atoms' density, which in a charged cell draws a harmless warning from VASP's mixer (BRMIX).", "definitions": "A positive shift is to a higher binding energy. It's that between two peaks of one sample, with one Fermi level, in the limit of few defects. A defect that moves the Fermi level also moves all the peaks together, which isn't counted. A charged defect's own potential is counted, with no screening by free carriers or by a nearby defect of the other sign. The initial-state part is from the Kohn–Sham core level in the ground state, and the screening part is the rest, which is negative where the electrons screen the hole better than at the reference. The final state is the one that an SCF with a closed shell reached, and there are no satellites, widths or intensities. Few atoms lie beside a dilute defect, so a shift doesn't show that its peak could be seen. A small v is a vacancy.", "lab_check": "This method missed its lab check, whose mark was a mean miss of 25%. On 36 shifts of a host's atom with one or two known bonds changed, r²SCAN's mean miss was 0.63 eV, or 56% of the measured shifts' mean size (59% in HSE06 and 52% in PBEsol). Of the 34 that were measured at 0.3 eV or more, it gave 33 the right sign and 1 almost no shift, but it gave the smaller shift of Si–H in silicon the wrong sign. All are lines of O, C, Si, Ge or As, so no metal's line was checked, and none was measured at a lone defect in a bulk crystal. They are of the same bond at a surface, at an interface or in a film, where its strain, screening and charge differ. Our shift was too large in 13 of the 14 where our defect was charged (mostly O–H), and too small in 15 of the 22 where it was neutral. On 6 shifts between two forms of a guest, mostly in heavily doped or implanted samples, r²SCAN's mean miss was 2.55 eV (89%), with every sign right. Most of that miss is from two shifts in SiO₂ between forms of opposite charge, which it made about 2.5 times too large.", "known_error": "In our tests in r²SCAN, a cell about twice as large moved 35 shifts at 16 charged defects by a mean 0.02 eV (1.5% of their mean size) and at most 0.08, and 12 shifts at 6 neutral ones by a mean 0.04 eV (6%) and at most 0.15, at a deep defect in silicon. A cutoff of 600 eV with harder PAW files for the light elements moved 20 shifts by a mean 0.01 eV (0.7%). Like atoms' core levels in the perfect cells differ by up to 0.04 eV, and mostly by under 0.01, so a shift of under 0.1 eV means little. Searching 47 defects again, with three times the random moves, found a state that was over 0.1 eV lower at 5 of their 154 stable charges (3%), all in oxides.", "notes": ["Os's own line isn't given, as this defect is the reference for Os's other forms in this crystal."], "lines": [{"line": "O 1s", "atom": "O3", "which": "the O whose bonds the defect changes most, or one of several such, which is on or near a site of its own, 1.9 Å from the nearest part of the defect", "neighbours_in_r²SCAN": "1 Os at 1.91 Å and 3 Zn at 2.06 to 2.11 Å", "Bader_charge_in_r²SCAN_e": -1.12, "against": "the line of O in the perfect crystal", "shift_eV": {"r²SCAN": 1.71, "HSE06": 1.82, "PBEsol": 1.66}, "agreement_between_methods": "The three methods agree on the sign. They span 0.16 eV, or 9% of their mean size.", "parts_in_r²SCAN_eV": {"initial_state": 2.01, "screening": -0.3}, "alignment_and_images_included_in_r²SCAN_eV": 0.74, "reference_sites_in_r²SCAN": [{"neighbours": "4 Zn at 1.97 to 1.98 Å", "Bader_charge_e": -1.27}]}, {"line": "Zn 2p", "atom": "Zn17", "which": "the Zn whose bonds the defect changes most, or one of several such, which is on or near a site of its own, 5.3 Å from the nearest part of the defect", "neighbours_in_r²SCAN": "3 O at 1.90 Å", "Bader_charge_in_r²SCAN_e": 1.23, "against": "the line of Zn in the perfect crystal", "note": "With the hole the lowest empty level lies only 0.07 eV in PBEsol above the highest filled one, at this k-point. So some charge may have fallen towards that hole, or another final state may lie close by, and this shift is less sure.", "shift_eV": {"r²SCAN": 1.41, "HSE06": 1.47, "PBEsol": 1.32}, "agreement_between_methods": "The three methods agree on the sign. They span 0.15 eV, or 11% of their mean size.", "parts_in_r²SCAN_eV": {"initial_state": 1.55, "screening": -0.14}, "alignment_and_images_included_in_r²SCAN_eV": 0.67, "reference_sites_in_r²SCAN": [{"neighbours": "4 O at 1.97 to 1.98 Å", "Bader_charge_e": 1.27}]}], "structure_in_r²SCAN": {"shape": "One Os lies 0.34 Å from a 4-fold site of Zn, with 5 O at 1.91 to 2.16 Å. Of the host's other atoms, these have drawn apart: Zn–O from 1.98 to 3.12 Å.", "largest_force_eV_per_Å": 0.02, "triplet_above_the_closed_shell_at_this_structure_and_k_point_eV": 0.73, "nearest_and_most_shifted_atoms": {"columns": "atom, x, y and z (Å from the defect's middle), Bader charge (e), and initial-state shift (eV; O 1s and Zn 2p) from its own site in the perfect crystal, or for one of the defect's own atoms from its reference", "rows": ["Os1 0.000 0.000 0.000 +1.76 –", "O2 -1.642 0.953 -0.221 -1.12 +2.00", "O3 1.643 0.952 -0.224 -1.12 +2.01", "O4 0.000 -1.899 -0.228 -1.12 +2.01", "O5 0.000 0.001 2.118 -1.19 +1.15", "O6 0.000 0.000 -2.159 -1.21 +1.15", "Zn7 1.697 0.983 -2.332 +1.27 +1.01", "Zn8 -1.697 0.980 -2.336 +1.27 +1.02", "Zn9 -0.001 -1.961 -2.338 +1.27 +1.03", "Zn10 -3.331 -0.040 0.396 +1.28 +1.02", "Zn11 1.700 -2.868 0.403 +1.28 +1.01", "Zn12 3.338 -0.038 0.395 +1.28 +1.01", "Zn13 1.630 2.912 0.405 +1.28 +1.00", "Zn14 -1.703 -2.873 0.397 +1.28 +1.01", "Zn15 -1.634 2.915 0.411 +1.28 +1.00", "Zn16 -0.002 -1.839 2.907 +1.28 +0.68", "Zn17 0.000 -0.003 -5.274 +1.23 +1.55"]}, "primitive_cell_Å": ["3.2354 0.0000 0.0000", "-1.6177 2.8020 0.0000", "0.0000 0.0000 5.2115"], "supercell_matrix": [[2, 4, -1], [1, -3, -1], [-4, -3, -1]], "nearest_image_Å": 12.4}, "run_times": ["r²SCAN relaxation in VASP, with core levels and a triplet's single point (140 atoms): 1,138 s on 16 vCPUs (AMD EPYC).", "r²SCAN relaxation of the perfect cell in VASP, with core levels (140 atoms): 606 s on 16 vCPUs (AMD EPYC).", "r²SCAN single point in VASP, and its Bader charges in critic2, 2 runs (140 atoms): 494 to 525 s each on 16 vCPUs (AMD EPYC, Intel Xeon).", "r²SCAN single points without a core hole and with each, in VASP, from a semilocal warm-up, 3 runs (140 atoms): 648 to 909 s each on 16 vCPUs (AMD EPYC).", "HSE06 single point without a core hole, in VASP, from a semilocal warm-up, 2 runs (140 atoms): 999 to 1,181 s each on 16 vCPUs (Intel Xeon).", "HSE06 single point with a core hole, in VASP, from a semilocal warm-up, 4 runs (140 atoms): 1,057 to 1,996 s each on 16 vCPUs (AMD EPYC, Intel Xeon).", "PBEsol single points without a core hole and with each, in VASP, from a semilocal warm-up, 3 runs (140 atoms): 489 to 560 s each on 16 vCPUs (AMD EPYC, Intel Xeon).", "PBEsol single point without a core hole, in VASP, from a semilocal warm-up (140 atoms): 241 s on 16 vCPUs (AMD EPYC)."]}